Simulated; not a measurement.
{"formula": "Ni5Rh6Pt", "space_group": "Cmmm", "property": "relaxed structure and formation energy", "method": {"name": "r²SCAN", "program": "dft", "known_error": "On magnetic metals in our tests, it missed measured formation enthalpies by 0.08 eV per atom and volumes by 2% on average. Its competing phases and elements may have used any of our builds. Put on one zero, their energies agreed within 0.13 meV per atom in nine of ten, but about one magnetic run in fifty ended in another state."}, "notes": ["A learned potential took the relaxation's first steps, and DFT finished it. No distortion of lower symmetry was looked for, except any that an order of spins or orbitals brings, so the crystal may be unstable against one.", "The values with spin–orbit coupling rest on a further run, with no atom moved and the spins started along c. All the others leave it out.", "The hull is built from a list of measured and predicted phases of these elements, in the same method. Most of those were relaxed by a learned potential and then loosely by DFT, which in a few left the potential's cell as it was.", "In our tests the cohesive energies of 22 transition metals missed by 0.4 eV per atom on average, and a compound carries its elements' errors in proportion.", "The states at the Fermi level are averaged over about 0.1 eV.", "A label such as Ni1 counts that element's sites, in the structure's order.", "The formation energy is relative to ferromagnetic fcc Ni, fcc Rh and fcc Pt.", "Our list of phases has no other structure of this formula, so none was compared.", "The magnetic orders were compared without spin–orbit coupling, which is strong on Rh, and can change which is lowest.", "r²SCAN can give a metal moments that are too large, or that the real one lacks, and can choose the wrong order."], "values": {"formation_energy_eV_per_atom": 0.023, "energy_above_hull_meV_per_atom": 54, "cohesive_energy_eV_per_atom": 5.11, "band_gap_eV": 0.0, "states_at_fermi_level_per_eV_per_atom": 1.12, "unenhanced_sommerfeld_coefficient_mJ_per_K2_per_mol_of_atoms": 2.64, "density_g_per_cm3": 11.93, "volume_Å3_per_atom": 12.83, "magnetic_order": "ferromagnetic", "kind_of_order_is_decided_in_this_method": true, "net_moment_μB_per_formula_unit": 10.01, "formation_energy_with_spin_orbit_eV_per_atom": 0.022, "band_gap_with_spin_orbit_eV": 0.0, "states_at_fermi_level_with_spin_orbit_per_eV_per_atom": 1.11, "dimensions_of_bonding": 3, "is_polar": false, "nearest_neighbours_Å": {"Ni–Rh": 2.57, "Ni–Ni": 2.58, "Ni–Pt": 2.65}, "neighbours": {"Ni1": "8 Rh (4 at 2.58 and 4 at 2.62 Å) and 4 Ni at 2.62 Å [cuboctahedron]", "Ni2": "8 Rh (2 at 2.57, 2 at 2.59 and 4 at 2.60 Å) and 4 Ni (2 at 2.62 and 2 at 2.65 Å) [cuboctahedron]", "Ni3": "2 Ni at 2.58 Å, 8 Rh (2 at 2.62, 4 at 2.65 and 2 at 2.70 Å) and 2 Pt at 2.65 Å [cuboctahedron]", "Rh1": "6 Ni (2 at 2.57, 2 at 2.58 and 2 at 2.70 Å), 4 Rh at 2.65 Å and 2 Pt at 2.68 Å [cuboctahedron]", "Rh2": "7 Ni at 2.59 to 2.65 Å, 4 Rh (2 at 2.59 and 2 at 2.65 Å) and 1 Pt at 2.68 Å [cuboctahedron]", "Pt": "4 Ni at 2.65 Å and 8 Rh at 2.68 Å [cuboctahedron]"}, "shortest_distances_of_other_pairs_Å": {"Pt–Pt": 3.71}, "lowest_mixture_of_other_formulas": [{"formula": "Rh", "share_of_atoms": 0.458}, {"formula": "Ni3Pt", "space_group": "Pm-3m", "share_of_atoms": 0.333, "formation_energy_eV_per_atom": -0.09, "structure_is_from": "the Materials Project"}, {"formula": "Ni4Rh", "space_group": "I4/m", "share_of_atoms": 0.208, "formation_energy_eV_per_atom": -0.002, "structure_is_from": "Alexandria"}], "energy_above_that_mixture_meV_per_atom": 54}, "structure": {"cell": {"a": 3.712, "b": 11.172, "c": 7.424}, "sites": [["Ni", "2a", 0, 0, 0], ["Ni", "4i", 0, 0.3348, 0], ["Ni", "4j", 0, 0.3304, 0.5], ["Rh", "4l", 0, 0.5, 0.2405], ["Rh", "8n", 0, 0.1689, 0.2443], ["Pt", "2d", 0, 0, 0.5]], "relaxed_in": "r²SCAN", "before_relaxation": {"source": "a calculated one from the Alexandria database", "space_group": "Cmmm", "cell": {"a": 3.771, "b": 11.317, "c": 7.371}, "sites": [["Ni", "2a", 0, 0, 0], ["Ni", "4i", 0, 0.3333, 0], ["Ni", "4j", 0, 0.3299, 0.5], ["Rh", "4l", 0, 0.5, 0.2406], ["Rh", "8n", 0, 0.1683, 0.2436], ["Pt", "2d", 0, 0, 0.5]]}}, "run_times": {"relaxation_and_ground_state": ["The learned potential PET-OMat, first guess at the structure, which DFT may not use (12 atoms): 8 s on 4 vCPUs (AMD EPYC).", "r²SCAN single point, 2 runs (12 atoms): 21 s (72 k-points, spin-polarised) and 22 s (288 k-points, light settings) on 4 vCPUs (Intel Xeon).", "r²SCAN single point, 52 runs (spin-polarised): from 10 s (12 atoms, 288 k-points, light settings) to 1.7 min (24 atoms, 400 k-points) on 16 vCPUs, summing to 24 min.", "r²SCAN relaxation, 4 runs (spin-polarised, 5 steps): from 26 s (12 atoms, 240 k-points) to 80 s (24 atoms, 120 k-points) on 16 vCPUs (Intel Xeon), summing to 2.7 min.", "r²SCAN single point (12 atoms, 288 k-points, spin-polarised, light settings): 49 s on 16 vCPUs (Intel Xeon).", "r²SCAN single point with band energies (12 atoms, 800 k-points, bands at 235 k-points, spin-polarised): 79 s on 16 vCPUs (Intel Xeon).", "r²SCAN single point with density of states (12 atoms, 144 k-points, 1,152-point k-mesh for the density of states, spin-polarised): 26 s on 16 vCPUs (Intel Xeon).", "r²SCAN+SOC single point with density of states (12 atoms, 144 k-points, 1,152-point k-mesh for the density of states): 66 s on 16 vCPUs (Intel Xeon).", "Together these used 8.2 vCPU-hours."]}}